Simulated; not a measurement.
{"formula": "RbAu(N3)4", "space_group": "C2/c", "property": "refractive index and optical absorption", "method": {"name": "r²SCAN by independent particles, moved to HSE06's gap, without excitons, local fields, phonons or spin–orbit coupling", "program": "dft", "known_error": "In our tests on 54 crystals with direct gaps over 1.2 eV, it missed the refractive index measured below the gap by 3% on average, while Abbe numbers were about a quarter too high, and absorption near the edge was often only half the measured."}, "notes": ["Local fields, which are strong in a molecule or a molecular ion, would lower the index most along its bonds, and can halve the birefringence. If p, d or f levels of Au form a band edge, spin–orbit coupling mixes them, which can brighten a weak or forbidden transition, though not one that parity forbids, and can shrink the spread between polarisations.", "The onsets share the error of HSE06's gap. In our tests on 150 semiconductors to which it gave 1 to 4 eV, HSE06 missed the measured gap by 0.3 eV on average, and was up to about 1 eV too narrow in ionic ones.", "Coordinates of k are in the reciprocal axes of the conventional cell.", "The remaining notes are on the crystal's structure and ground state.", "r²SCAN makes azides too stable beside N₂. So an azide can seem stable though the real one would release energy by giving off N₂.", "The gap in r²SCAN is typically 20 to 30% too narrow, by our tests."], "values": {"refractive_index_at_long_wavelengths": 2.04, "electronic_permittivity": 4.18, "refractive_index_at_589_nm": 2.21, "refractive_index_at_589_nm_by_polarisation": {"at 29° from c": 1.56, "along b": 2.4, "at 30° from a": 2.54}, "birefringence_at_long_wavelengths": 0.758, "birefringence_at_589_nm": 0.98, "abbe_number": null, "onset_of_direct_absorption_at_1_per_μm_eV": 2.74, "onset_above_band_gap_eV": 0.09, "onset_of_direct_absorption_at_10_per_μm_eV": 3.22, "direct_absorption_at_589_nm_per_μm": 0, "efficiency_of_an_ideal_solar_cell_0.5_μm_thick_by_direct_absorption_percent": 7.6}, "structure": {"cell": {"a": 10.634, "b": 10.64, "c": 7.992, "beta": 90.81}, "sites": [["Rb", "4e", 0, 0.0803, 0.25], ["Au", "4e", 0, 0.4909, 0.25], ["N", "8f", 0.0954, 0.1813, 0.9171], ["N", "8f", 0.1095, 0.2809, 0.8664], ["N", "8f", 0.1203, 0.3471, 0.3164], ["N", "8f", 0.137, 0.3834, 0.8132], ["N", "8f", 0.1895, 0.1013, 0.5472], ["N", "8f", 0.217, 0.3771, 0.3865]], "relaxed_in": "r²SCAN", "starting_structure": "a calculated one from the Materials Project"}, "ground_state": {"method": "r²SCAN", "program": "dft", "energy_above_hull_meV_per_atom": 565, "magnetic_order": "none"}, "notes_on_the_results": {"notes": ["Every transition is moved up by 0.89 eV, which makes the least direct gap 2.74 eV, as in HSE06. The band gap in HSE06 is 2.65 eV, and without phonons nothing is absorbed between the two.", "The transition across r²SCAN's least direct gap, at a point near k = (0.32, 0.37, −0.21), is weak: its Kane energy 2|p|²/m is 0.03 eV, as a mean over polarisations. The first transition at that point whose mean Kane energy is 1 eV or more lies 1.12 eV higher.", "Some polarisation reaches 1 per μm at 2.74 eV, and at 3.44 eV all of them do, a spread of 0.70 eV. The first polarisation lies at 36° from a and the last at 31° from c, 85° apart.", "Up to 10 eV, the mean ε₂, smoothed by 0.1 eV, has peaks of 7.7 at 3.5 eV, 9.5 at 7.0 eV and 0.87 at 9.3 eV.", "The mean index rises by 0.1963 from 656 to 486 nm, for an Abbe number of 6.2, which doesn't count, since the crystal absorbs at or near those wavelengths.", "Sunlight (AM1.5G) offers 4.5 mA/cm² above the band gap of 2.65 eV, of which a film 500 nm thick on a mirror, with no reflection at its front, absorbs 3.5 by direct transitions. With only the radiative loss of a perfect absorber with that gap, a film's efficiency would be 7.6%."]}, "run_times": {"this_property": ["HSE06 single point with band energies (28 atoms, 3×3×3 k-mesh, bands at 6 k-points): 32 s on 16 vCPUs (AMD EPYC).", "r²SCAN single point with independent-particle optics (28 atoms, 36 k-points, 18-point k-mesh for the optics, 181 bands, k·p interpolation between the k-points): 59 s on 4 vCPUs (AMD EPYC).", "r²SCAN single point with independent-particle optics (28 atoms, 36 k-points, 1 k-point for the optics, 42 empty bands): 26 s on 4 vCPUs (AMD EPYC).", "Together these used 14 vCPU-minutes."]}}